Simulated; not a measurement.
{"formula": "Ba8N2S", "space_group": "C2/m", "property": "relaxed structure and formation energy", "method": {"name": "r²SCAN+rVV10", "program": "dft", "known_error": "On crystals of molecules or chains in our tests, it missed measured formation enthalpies by 0.07 eV per atom and volumes by 3% on average. Its competing phases and elements may have used any of our builds. Put on one zero, their energies agreed within 0.13 meV per atom in nine of ten, but about one magnetic run in fifty ended in another state."}, "notes": ["A learned potential took the relaxation's first steps, and DFT finished it. No distortion of lower symmetry was looked for, except any that an order of spins or orbitals brings, so the crystal may be unstable against one.", "A label such as Ba1 counts that element's sites, in the structure's order.", "The formation energy is relative to bcc Ba, N₂ molecules and orthorhombic S₈.", "r²SCAN+rVV10 can give a metal moments that are too large, or that the real one lacks, and can choose the wrong order."], "caution": "Some of these results are doubtful; see the notes after them.", "structure": {"cell": {"a": 13.77, "b": 11.284, "c": 7.135, "beta": 89.66}, "sites": [["Ba", "4i", 0.1798, 0, 0.7152], ["Ba", "4i", 0.3736, 0, 0.2752], ["Ba", "8j", 0.1189, 0.1805, 0.2372], ["N", "4i", 0.1998, 0, 0.3682], ["S", "2a", 0, 0, 0]], "relaxed_in": "r²SCAN+rVV10", "before_relaxation": {"source": "a calculated one from the Alexandria database", "space_group": "C2/m", "cell": {"a": 14.46, "b": 11.043, "c": 7.279, "beta": 90.11}, "sites": [["Ba", "4i", 0.1689, 0, 0.7093], ["Ba", "4i", 0.3621, 0, 0.2737], ["Ba", "8j", 0.116, 0.1858, 0.2347], ["N", "4i", 0.1956, 0, 0.3642], ["S", "2a", 0, 0, 0]]}}, "values": {"formation_energy_eV_per_atom": -0.763, "cohesive_energy_eV_per_atom": 3.53, "band_gap_eV": 0.0, "states_at_fermi_level_per_eV_per_atom": 0.18, "unenhanced_sommerfeld_coefficient_mJ_per_K2_per_mol_of_atoms": 0.43, "density_g_per_cm3": 3.47, "volume_Å3_per_atom": 50.4, "magnetic_order": "antiferromagnetic", "kind_of_order_is_decided_in_this_method": true, "net_moment_μB_per_formula_unit": 0.0, "dimensions_of_bonding": 1, "is_polar": false, "nearest_neighbours_Å": {"Ba–N": 2.48, "Ba–S": 3.12}, "neighbours": {"Ba1": "1 N at 2.49 Å and 1 S at 3.19 Å (N–Ba–S 136°)", "Ba2": "1 N at 2.48 Å", "Ba3": "1 N at 2.51 Å and 1 S at 3.12 Å (N–Ba–S 85°)", "N": "4 Ba (1 at 2.48, 1 at 2.49 and 2 at 2.51 Å) [NBa₄ tetrahedron]", "S": "6 Ba (4 at 3.12 and 2 at 3.19 Å) [SBa₆ octahedron, angles 82 to 98°]"}, "energy_above_hull_meV_per_atom": null}, "notes_on_the_results": {"notes": ["The energy above the hull has no value, since the competing phases weren't searched for spins that no one atom holds, which could lower them too. Nor were the elements, so the formation energy may be too low. The crystal's state without spin lies at least 59 meV per atom above the hull, by our list of measured and predicted phases in the same method, and perhaps much more.", "The states at the Fermi level are averaged over about 0.1 eV. Its bands overlap so little that this average may be what gives it most of them, so they and the Sommerfeld coefficient are only rough.", "The strongest bonds, judged by their lengths, form chains, and the shortest contact between those is Ba–Ba at 4.56 Å.", "The spin density's absolute value adds up to 3.64 μB per formula unit, and the moments within atomic spheres, without their signs, to 0.08. Before it's relaxed, this state lies 25 meV per atom below the one without spin. DFT often gives a crystal a spread spin that the real one lacks, so that spin, and any gap that it opens, may not be real.", "The lowest ferrimagnetic state lies 7.0 meV per atom above this one, with the full k-points and before either is relaxed.", "In its magnetic order, a distortion strains the crystal by up to 1.9% and shifts atoms by up to 0.09 Å, which is averaged out in the structure that is given.", "Any gap is under 0.05 eV, as the valence and conduction bands touch or nearly do. They are at most 0.03 eV apart.", "Its bands, in r²SCAN+rVV10, touch or overlap only slightly, and that functional can close a real gap.", "The Ba–Ba contact of 4.56 Å isn't counted as a bond, but is at most 5% longer than the bonds in Ba metal, so the crystal's bonding may well be three-dimensional after all."]}, "run_times": {"relaxation_and_ground_state": ["The learned potential PET-MAD, first guess at the structure, which DFT may not use (11 atoms): 14 s on 4 vCPUs (AMD EPYC).", "r²SCAN+rVV10 single point (11 atoms, 24 k-points, spin-polarised): 48 s on 4 vCPUs (AMD EPYC).", "r²SCAN+rVV10 single point, 2 runs (11 atoms, 72 k-points, light settings): 7 s and 26 s (spin-polarised) on 16 vCPUs (AMD EPYC).", "r²SCAN+rVV10 relaxation, 2 runs (11 atoms): 21 s (80 k-points, 7 steps) and 24 s (180 k-points, 3 steps) on 16 vCPUs (AMD EPYC).", "r²SCAN+rVV10 single point, 19 runs: from 40 s (11 atoms, 32 k-points, light settings) to 12 min (11 atoms, 240 k-points, spin-polarised) on 4 vCPUs (Intel Xeon), summing to 57 min.", "r²SCAN+rVV10 single point, 2 runs (22 atoms, 120 k-points, spin-polarised): 90 s to 7.6 min each on 16 vCPUs (Intel Xeon).", "r²SCAN+rVV10 relaxation, 2 runs (22 atoms, spin-polarised): 2.2 min (36 k-points, 9 steps) and 5.0 min (120 k-points, 2 steps) on 16 vCPUs (Intel Xeon).", "r²SCAN+rVV10 single point with band energies, 4 runs (22 atoms, 120 k-points, spin-polarised): from 4.8 min (bands at 31 k-points) to 9.9 min (bands at 151 k-points) on 16 vCPUs (Intel Xeon), summing to 26 min.", "Together these used 16 vCPU-hours."]}}